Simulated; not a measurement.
{"formula": "BaMg2InSn", "space_group": "P4/nmm", "property": "surface energy and work function", "of": {"face": "(1 1 2)", "termination": "MgSn, with Ba2Mg2In2 at 0.68 Å beneath it as cut"}, "method": {"name": "r²SCAN on a slab", "program": "dft"}, "notes": ["The cut breaks 8.2 Ba–Mg (3.73 to 3.90 Å), 4.1 Ba–In (4.02 Å), 4.1 Ba–Sn (3.68 Å), 4.1 Mg–In (2.97 Å), 4.1 Mg–Sn (2.95 Å), 2.0 In–In (3.42 Å) and 2.0 Mg–Mg (3.42 Å) bonds per nm², for the two new faces together.", "The slab is bare and stoichiometric. A learned potential (PET-OMat) chose its cut and starting positions, from which r²SCAN relaxed it.", "The values leave out spin–orbit coupling."], "caution": "Some of these results are doubtful; see the notes after them.", "structure": {"origin_choice": 2, "cell": {"a": 4.835, "c": 12.53}, "sites": [["Ba", "2c", 0.25, 0.25, 0.2438], ["Mg", "2a", 0.75, 0.25, 0], ["Mg", "2c", 0.25, 0.25, 0.6378], ["In", "2b", 0.75, 0.25, 0.5], ["Sn", "2c", 0.25, 0.25, 0.8657]], "relaxed_in": "r²SCAN", "starting_structure": "a calculated one from the Open Quantum Materials Database", "slab": {"atoms": 40, "thickness_A": 12.0, "surface_cell": {"a": 6.84, "b": 14.27, "gamma": 90.0}}}, "values": {"surface_energy_J_per_m2": null, "work_function_eV": null}, "ground_state": {"method": "r²SCAN", "program": "dft", "energy_above_hull_meV_per_atom": 0, "magnetic_order": "none"}, "notes_on_the_results": {"notes": ["More than 3.5 Å below the face, neighbouring atoms move 0.5 Å against each other as the slab relaxes, so it may no longer be a piece of this crystal. So its figures are unreliable, and none is given as a value."], "on_the_method": {"known_error": "None applies, since it gives no value."}}, "run_times": {"this_property": ["The learned potential PET-OMat, first guess at the structure, which DFT may not use (10 atoms): 7 s on 4 vCPUs (Intel Xeon).", "The learned potential PET-OMat, screening and relaxations of candidate slabs, 3 runs (at most 112 atoms): from 42 s (1 face) to 7.7 min (13 faces) on 16 vCPUs (AMD EPYC), summing to 9.1 min.", "r²SCAN relaxation in a fixed cell, 3 runs (cell with vacuum): from 15 s (10 atoms, 64 k-points, 4 steps) to 1.9 min (40 atoms, 18 k-points, 5 steps) on 16 vCPUs (Intel Xeon), summing to 3.1 min.", "r²SCAN single point, 5 runs: from 15 s (10 atoms, 864 k-points) to 76 s (40 atoms, 32 k-points, cell with vacuum) on 16 vCPUs (Intel Xeon), summing to 3.1 min.", "r²SCAN single point (10 atoms, 144 k-points, cell with vacuum): 41 s on 4 vCPUs (Intel Xeon).", "Together these used 4.1 vCPU-hours.", "These runs were for 3 cuts of its faces together."]}}